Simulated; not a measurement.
{"formula": "WB2", "space_group": "P6_3/mmc", "property": "the elastic constants, and the bulk, shear and Young's moduli", "method": {"name": "small strains, starting from the crystal as relaxed in LDA", "program": "our DFT code", "run_in": "LDA", "as_run": ["Our DFT code strained the relaxed crystal, in LDA."], "in_general": "The cell is strained slightly along each independent direction, its atoms are relaxed, and the elastic constants are read from the stresses, in the ground state's own method and magnetic order. The moduli are Hill's means for a dense polycrystal at 0 K. They say how a perfect crystal gives at first, and nothing of when it yields or breaks. Our DFT code, VASP or ABINIT gives the forces and stresses, and our own scripts fit the constants to them. Outside our DFT code they also relax the atoms, and they correct VASP's stress for its cutoff.", "caveats": ["This compound was long called W₂B₅, but is now known to be W₂B₄."]}, "notes": ["Our DFT code strained the relaxed crystal, in LDA."], "structure": {"cell": {"a": 2.981, "c": 13.868}, "sites": [["W", "4f", "1/3", "2/3", 0.6355], ["B", "2b", 0, 0, 0.25], ["B", "2c", "1/3", "2/3", 0.25], ["B", "4f", "1/3", "2/3", 0.0232]], "relaxed_in": "LDA", "starting_structure": "a calculated one from the Materials Project"}, "values": {"bulk_modulus_in_GPa": 351, "shear_modulus_in_GPa": 243, "Young's_modulus_in_GPa": 592}, "notes_on_the_results": {"notes": ["Elastic constants in GPa (atoms relaxed under strains of about 2%, x along a and y in the plane of a and b): C₁₁ = 636, C₁₂ = 161, C₁₃ = 209, C₃₃ = 743, C₄₄ = 249.", "A polycrystal, by Hill's mean: bulk modulus 351 GPa, shear modulus 243 GPa, Young's modulus 592 GPa, Poisson's ratio 0.22."]}, "run_times": {"this_calculation": ["Our DFT code, LDA relaxation in a fixed cell for the elastic constants, 4 runs (12 atoms, 2,645 k-points): from 6 s (5 steps) to 78 s (4 steps) on 16 vCPUs, summing to 2.3 min."]}}